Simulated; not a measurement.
{"property": "how strain changes a point defect's energies", "host": "B2 RuAl", "formula": "RuAl", "defect": "Ag on a site of Al", "symbol": "Ag_Al", "method": "Plane-wave PAW DFT, in a supercell of 128 sites with 6×6×6 k-points, Methfessel–Paxton smearing of 0.2 eV and the defect's own symmetry, at 0 K and without vibrations, dispersion or spin–orbit coupling. It started on that site and was rattled and relaxed, and no other site was searched. PBEsol relaxed the atoms to 0.005 eV/Å without strain, and to 0.01 at each strain of the series. r²SCAN and RPBE each moved the atoms again, without strain. Each method has its own lattice and elastic constants, and its cutoff's middle is 390 eV in PBEsol, 450 eV in r²SCAN and 390 eV in RPBE. Each relaxed cell was searched for lower electronic states of that symmetry. A strained one starts from the unstrained structure and magnetic order, so another form may come lower under strain. Dipoles come from the stress less the perfect supercell's, averaged over the defect's own symmetry.", "known_error": "On about 4×4×4 k-points the main method (PBEsol, or RPBE in Fe, Co and Ni) missed 63 measured volumes of solutes and vacancies in elemental metals by just over 25% of their mean size on average, with every clear sign right, which narrowly fails a mark that was set beforehand. It was worst in iron and for both vacancies that were checked, whose contractions came out about twice the measured ones. No compound was checked. The series' departures from straight lines depend on the k-mesh, and are unsure.", "definitions": "Strain and stress are positive in tension. The conventional cell's a lies along x and its b in the plane of x and y, and tensors are listed as xx, yy, zz, yz, xz and xy. The elastic dipole is minus the formation energy's slope in the strain, with the atoms' chemical potentials fixed. The relaxation volume is that energy's slope in the pressure, where 1 Å³ is 6.24 meV/GPa. It's the crystal's change of volume at a fixed number of sites. An atom's listed neighbours are only its nearest, and may leave out bonds that are over about a tenth longer. Under biaxial strain the crystal is a film on the named plane with a free face, and under uniaxial stress a bar along the named direction with free sides, both by linear elasticity.", "notes": [], "host_crystal": {"space_group": "Pm-3m", "a_b_c_Å": {"PBEsol": [2.976, 2.976, 2.976], "r²SCAN": [2.983, 2.983, 2.983], "RPBE": [3.021, 3.021, 3.021]}, "volume_per_atom_Å3": {"PBEsol": 13.18, "r²SCAN": 13.27, "RPBE": 13.79}, "bulk_modulus_GPa": {"PBEsol": 219, "r²SCAN": 221, "RPBE": 194}, "elastic_constants_in_PBEsol_GPa": {"C11": 337, "C12": 160, "C44": 136}}, "structure_in_PBEsol": {"point_group_within_0.04_Å": "m-3m", "in_words": "One Ag has 8 Ru at 2.62 Å, and lies on a site of Al, which in the perfect crystal has 8 neighbours at a mean 2.58 Å.", "nearest_atoms_Å": ["Ag 0.00 0.00 0.00", "Ru -1.51 -1.51 -1.51", "Ru -1.51 -1.51 1.51", "Ru 1.51 -1.51 -1.51", "Ru 1.51 -1.51 1.51", "Ru -1.51 1.51 -1.51", "Ru 1.51 1.51 -1.51", "Ru -1.51 1.51 1.51", "Ru 1.51 1.51 1.51"]}, "Bader_charges_and_volumes_in_PBEsol": "Ag -0.22 e and 13.9 Å³; the perfect host's Al +1.95 e and 5.3 Å³; the perfect host's Ru -1.95 e and 21.1 Å³", "elastic_dipole_eV": {"PBEsol": [5.4, 5.4, 5.4, 0.0, 0.0, 0.0], "r²SCAN": [6.0, 6.0, 6.0, 0.0, 0.0, 0.0], "RPBE": [5.8, 5.8, 5.8, 0.0, 0.0, 0.0]}, "relaxation_volume_Å3": {"PBEsol": 4.0, "r²SCAN": 4.3, "RPBE": 4.8}, "slopes_of_the_formation_energy": {"meV_per_%_of_biaxial_strain": {"(0 0 1)": {"PBEsol": -57, "r²SCAN": -64, "RPBE": -62}}, "meV_per_%_of_strain_under_uniaxial_stress": {"[1 0 0]": {"PBEsol": -19, "r²SCAN": -22, "RPBE": -21}}}, "agreement_of_the_methods": "Each of the defect's volumes and slopes has 3 methods. Of the 3 that aren't close to zero, they agree on every sign, and their range is a median 12% of the largest size.", "series_in_PBEsol": {"hydrostatic_pressure": {"volume_change_%": [-1.5, 0.0, 1.5], "pressure_GPa": [3.41, 0.0, -3.17], "defect": {"change_in_formation_energy_meV": [83, 0, -79], "mean_distance_from_Ag_to_its_8_nearest_Ru_Å": [2.604, 2.617, 2.63]}}, "biaxial_strain_on_(0 0 1)": {"strain_%": [-2.0, -1.0, 0.0, 1.0, 2.0], "stress_GPa": [-7.35, -3.56, 0.0, 3.35, 6.53], "volume_change_per_unit_strain": 1.05, "defect": {"change_in_formation_energy_meV": [102, 54, 0, -59, -123], "mean_distance_from_Ag_to_its_8_nearest_Ru_Å": [2.6, 2.608, 2.617, 2.627, 2.637]}}, "uniaxial_stress_along_[1 0 0]": {"strain_%": [-1.0, 0.0, 1.0], "stress_GPa": [-2.4, 0.0, 2.28], "volume_change_per_unit_strain": 0.36, "defect": {"change_in_formation_energy_meV": [18, 0, -21], "mean_distance_from_Ag_to_its_8_nearest_Ru_Å": [2.614, 2.617, 2.62]}}}, "run_times": ["PBEsol relaxation, in the DFT code (128 atoms): 29 s on 32 vCPUs (Intel Xeon).", "PBEsol relaxation and search for lower states of the perfect supercell, in the DFT code (128 atoms): 69 s on 32 vCPUs (AMD EPYC).", "PBEsol relaxation and search for lower states, in the DFT code (128 atoms): 235 s on 32 vCPUs (Intel Xeon).", "PBEsol relaxations and searches for lower states under strain of the perfect supercell, in the DFT code, 3 runs (128 atoms): 167 to 805 s each on 32 vCPUs (AMD EPYC).", "PBEsol relaxations and searches for lower states under strain, in the DFT code, 3 runs (128 atoms): 342 to 1,050 s each on 32 vCPUs (AMD EPYC, Intel Xeon).", "r²SCAN relaxation and search for lower states of the perfect supercell, in the DFT code (128 atoms): 114 s on 32 vCPUs (AMD EPYC).", "r²SCAN relaxation and search for lower states, in the DFT code (128 atoms): 381 s on 32 vCPUs (AMD EPYC).", "RPBE relaxation and search for lower states of the perfect supercell, in the DFT code (128 atoms): 80 s on 32 vCPUs (AMD EPYC).", "RPBE relaxation and search for lower states, in the DFT code (128 atoms): 274 s on 32 vCPUs (Intel Xeon)."]}